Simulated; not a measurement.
{"formula": "Cu2AgAu2Al2", "space_group": "C2/m", "property": "plasma frequency and Fermi velocity", "method": {"name": "r²SCAN", "program": "The DFT code and BoltzTraP2 26.3.1", "known_error": "In our tests on 28 metals, its plasma frequencies missed the measured ones by 13% in the median and were mostly too high, most of all in the magnets Fe and FeSn, at 1.7 and 2.6 times the measured."}, "notes": ["BoltzTraP2 interpolated the bands from 1366 irreducible k-points. The sums over the Fermi surface are at 300 K, without spin–orbit coupling. The plasma frequency is Drude's, unscreened. All electrons are taken to have one mean free path λ, which isn't calculated. Correlations that make electrons heavier are left out."], "structure": {"cell": {"a": 9.079, "b": 3.068, "c": 7.472, "beta": 91.97}, "sites": [["Cu", "4i", 0.1418, 0, 0.4575], ["Ag", "2a", 0, 0, 0], ["Au", "4i", 0.2694, 0, 0.8157], ["Al", "4i", 0.4501, 0, 0.3045]], "relaxed_in": "r²SCAN", "starting_structure": "a calculated one from the Alexandria database"}, "values": {"plasma_frequency_eV": 6.32, "rms_fermi_velocity_1e5_m_per_s": 9.86, "resistivity_times_mean_free_path_1e-16_ohm_m2": 12.8, "lowest_plasma_frequency_eV": 6.12, "highest_plasma_frequency_eV": 6.64, "resistivity_times_mean_free_path_along_best_axis_1e-16_ohm_m2": 12.0, "resistivity_times_mean_free_path_along_worst_axis_1e-16_ohm_m2": 13.6}, "ground_state": {"method": "r²SCAN", "program": "dft", "energy_above_hull_meV_per_atom": 56, "magnetic_order": "none"}, "notes_on_the_results": {"notes": ["The plasma frequency is 6.64 eV at 17° from [101], 6.17 along b and 6.12 at 21° from c, with a root mean square of 6.32. On their own k-mesh, these sums have 0.23 states per eV and atom at the Fermi level.", "The resistivity times λ is 12.0 × 10⁻¹⁶ Ω m² at 15° from the normal to the bc plane, 12.8 along b and 13.6 at 15° from c, with a harmonic mean of 12.8."]}, "run_times": {"this_property": ["r²SCAN single point with band energies, 5 runs (7 atoms, 432 k-points): from 9 s (bands at 208 k-points) to 16 s (bands at 1,366 k-points) on 16 vCPUs (AMD EPYC), summing to 55 s.", "BoltzTraP2, band interpolation and Boltzmann transport, 3 runs (7 atoms, 4 bands): from 10 s (208 irreducible k-points) to 14 s (1,366 irreducible k-points) on 4 vCPUs (Intel Xeon), summing to 35 s.", "Together these used 17 vCPU-minutes."]}}